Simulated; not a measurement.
{"formula": "Zn2Si2SbAs3", "space_group": "C2", "property": "point defect", "of": {"defect": "interstitial H"}, "method": {"name": "HSE06 supercell at one k-point, with the atoms held where r²SCAN left them after a search in PBEsol, and corrected for its size", "program": "VASP 6.6.1, with our DFT code for the band gap and the permittivities, and pydefect 0.10.1 for the correction", "known_error": "Hydrogen's levels were 0.09 eV from measured ones on average in eight semiconductors."}, "notes": ["Charges from +1 to −1 were calculated, in a supercell of 48 atoms whose images lie 10.6 Å apart. There, at one mean-value k-point, away from Γ, VASP relaxed twelve defect structures with PBEsol, and then, with r²SCAN, the best at each charge that the defect held. A relaxation stops, often at its first step in the second functional, once it is predicted to gain under 4 meV more in the first or 8 meV in the second, and that gain is counted. One that runs out of steps may have up to 50 meV left. The size correction (after Kumagai and Oba) uses a static permittivity of 13.1 to 13.9 by axis.", "Only its likeliest places were calculated, so a lower one may have been missed. Only the nearest neighbours are listed, so longer bonds may be left out."], "caution": "The crystal's structure or ground state is in some doubt; see the notes after the results.", "values": {"host_band_gap_eV": 1.38, "stable_charges": [1, -1], "transition_levels": [{"charges": "+1/-1", "above_valence_band_eV": 0.67, "below_conduction_band_eV": 0.71}]}, "structure": {"cell": {"a": 12.498, "b": 5.71, "c": 5.738, "beta": 116.67}, "sites": [["Zn", "4c", 0.1306, 0, 0.8673], ["Si", "4c", 0.1291, 0.5255, 0.3906], ["Sb", "2a", 0, 0.2702, 0], ["As", "2b", 0, 0.755, 0.5], ["As", "4c", 0.2499, 0.2658, 0.7359]], "relaxed_in": "r²SCAN", "starting_structure": "a calculated one, made by putting other elements into a structure from the Materials Project or the Crystallography Open Database and relaxing it with the learned potential PET-OMat"}, "ground_state": {"method": "r²SCAN", "program": "our DFT code", "energy_above_hull_meV_per_atom": 32, "magnetic_order": "none"}, "notes_on_the_results": {"notes": ["VASP then ran HSE06 on three of the defect's structures and on the perfect cell, with the atoms held. Those are the states that were stable in r²SCAN or might become so, and the hybrid hasn't tested any other charge. The valence-band top is the perfect cell's highest level, moved by r²SCAN's step from its k-point to the true top, and the gap of 1.4 eV is HSE06's by our DFT code. These values leave out spin–orbit coupling, which narrows the ground state's gap by 0.09 eV.", "As the Fermi level rises through the gap, the defect's charge goes from +1 to −1. (+1/−1) lies 0.67 eV above the valence-band top and 0.71 eV below the conduction-band bottom. It takes more than one electron at once (negative U), and there the charge 0 lies 0.65 eV higher by a hydrogen-like estimate.", "Counting from the valence-band top, the study from r²SCAN's energies, in the same gap, has (+1/−1) at 0.59 eV.", "At a charge of +1, it has 1 As at 1.54 Å. At a charge of −1, it has 1 Si at 1.51 Å.", "The remaining notes are on the crystal's structure and ground state.", "Without spin–orbit coupling, a narrow gap in r²SCAN of a compound of Sb, Te, Hg or Tl can be too wide as well as too narrow."]}, "run_times": {"this_property": ["Our DFT code, r²SCAN single point (8 atoms, 48 k-points): 6 s on 4 vCPUs (AMD EPYC 9R45).", "Our DFT code, HSE06 single point with band energies (8 atoms, 75 k-points, bands at 2 k-points): 1.7 min on 16 vCPUs (AMD EPYC).", "Our DFT code, r²SCAN single point with band energies (8 atoms, 5×5×5 k-mesh, bands at 4 k-points): 13 s on 4 vCPUs (Intel Xeon 6975P-C).", "Our DFT code, r²SCAN DFPT Γ-point phonons, permittivity and Born charges with their ground state (8 atoms, 128 k-points, 432-point k-mesh for the density and further k-points of its own for the field's response): 4.8 min on 16 vCPUs (AMD EPYC).", "pydefect, finite-size charge corrections, 14 runs: 2 to 3 s each on 4 vCPUs (AMD EPYC), summing to 31 s.", "Its runs, timed or not, include those on the perfect crystal, and the semilocal search for the defect's structures."]}}